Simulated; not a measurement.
{"formula": "K2Tl2SnBr6", "space_group": "C2/m", "property": "Mössbauer parameters", "of": {"nucleus": "119Sn"}, "method": {"name": "r²SCAN+rVV10", "program": "dft", "known_error": "In our tests its isomer shifts missed 27 measured ones by 0.12 mm/s on average, and its splittings were typically a quarter off, and too large for tin(II)."}, "notes": ["The parameters are for atoms at rest. Velocities are for the γ ray of 23.87 keV. The splitting has the sign of eQVzz, for the excited level's tabulated quadrupole moment Q of −132 mb (Stone, IAEA, INDC(NDS)-0833, 2021).", "The isomer shift is against CaSnO₃ or SnO₂, from the density at the nucleus by a straight line that is fitted to the measured shifts of 27 sites. How well it ranks similar crystals hasn't been tested.", "Spin–orbit coupling is left out, which can move the gradients at and beside Tl and Sn. In our tests it moved some heavy elements' by next to nothing, and Bi's in Bi₂Se₃ by over half.", "The remaining notes are on the crystal's structure and ground state.", "Without spin–orbit coupling, the gap in r²SCAN+rVV10 of a halide of Tl or Pb is typically about 10% too narrow.", "With spin–orbit coupling a gap in r²SCAN+rVV10 is usually too narrow, so it needn't be nearer the real one than the gap without."], "structure": {"cell": {"a": 8.124, "b": 13.431, "c": 7.854, "beta": 109.47}, "sites": [["K", "4g", 0, 0.3386, 0], ["Tl", "4h", 0, 0.1789, 0.5], ["Sn", "2a", 0, 0, 0], ["Br", "4i", 0.2212, 0, 0.7608], ["Br", "8j", 0.2319, 0.1564, 0.2286]], "relaxed_in": "r²SCAN+rVV10", "starting_structure": "a calculated one from the Alexandria database"}, "values": {"sites": {"Sn": {"isomer_shift_mm_per_s": 4.21, "quadrupole_splitting_mm_per_s": -0.05, "Vzz_1e21_V_per_m2": 0.62, "asymmetry": 0.39, "Vzz_axis": "towards a neighbouring Br"}}}, "ground_state": {"method": "r²SCAN+rVV10", "program": "dft", "energy_above_hull_meV_per_atom": 42, "magnetic_order": "none"}, "notes_on_the_results": {"notes": ["By Löwdin's projections, Sn's valence shell holds 1.95 s and 1.45 p electrons, of which the p orbital along the axis of Vzz holds 0.48 electrons, and the two across it 0.49 each on average. These counts move charge from anions to cations, so they compare only between sites with like neighbours, and to about 0.03 electron. In our tests an imbalance of under 0.2 electron followed the gradient poorly. In a few test crystals an s electron was worth about +3.6 mm/s of shift, and a p electron −0.4."]}, "run_times": {"this_property": ["r²SCAN+rVV10 single point with electric field gradients (11 atoms, 96 k-points): 15 s on 16 vCPUs (Intel Xeon).", "r²SCAN+rVV10 single point (11 atoms, 96 k-points): 14 s on 16 vCPUs (Intel Xeon).", "Together these used 7.7 vCPU-minutes."]}}